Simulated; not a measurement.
{"formula": "VMnAs", "space_group": "Amm2", "property": "relaxed structure and formation energy", "method": {"name": "r²SCAN", "program": "dft", "known_error": "On magnetic metals in our tests, it missed measured formation enthalpies by 0.08 eV per atom and volumes by 2% on average. Its competing phases and elements may have used any of our builds. Put on one zero, their energies agreed within 0.13 meV per atom in nine of ten, but about one magnetic run in fifty ended in another state."}, "notes": ["A learned potential took the relaxation's first steps, and DFT finished it. No distortion of lower symmetry was looked for, except any that an order of spins or orbitals brings, so the crystal may be unstable against one.", "The hull is built from a list of measured and predicted phases of these elements, in the same method. Most of those were relaxed by a learned potential and then loosely by DFT, which in a few left the potential's cell as it was.", "In our tests the cohesive energies of 22 transition metals missed by 0.4 eV per atom on average, and a compound carries its elements' errors in proportion.", "The states at the Fermi level are averaged over about 0.1 eV.", "A label such as V1 counts that element's sites, in the structure's order.", "The formation energy is relative to bcc V, antiferromagnetic δ-Mn (lower in r²SCAN than its usual form) and black As (not its usual form).", "r²SCAN can give a metal moments that are too large, or that the real one lacks, and can choose the wrong order.", "r²SCAN's large moments on Mn made several metals' volumes over 5% too large in our tests."], "caution": "Some of these results are doubtful; see the notes after them.", "structure": {"cell": {"a": 3.438, "b": 11.337, "c": 6.493}, "sites": [["V", "2a", 0, 0, 0], ["V", "4d", 0, 0.2142, 0.4231], ["Mn", "2b", 0.5, 0, 0.3483], ["Mn", "4e", 0.5, 0.1303, 0.7382], ["As", "2a", 0, 0, 0.6007], ["As", "4e", 0.5, 0.1615, 0.1164]], "relaxed_in": "r²SCAN", "before_relaxation": {"source": "a guess, made by putting other elements into another crystal's structure, and relaxing or resizing it with learned potentials", "space_group": "P-62m", "cell": {"a": 6.541, "c": 3.654}, "sites": [["V", "3f", 0.4113, 0, 0], ["Mn", "3g", 0.7432, 0, 0.5], ["As", "1a", 0, 0, 0], ["As", "2d", "1/3", "2/3", 0.5]]}}, "values": {"formation_energy_eV_per_atom": -0.394, "energy_above_hull_meV_per_atom": 101, "cohesive_energy_eV_per_atom": 3.98, "band_gap_eV": 0.0, "states_at_fermi_level_per_eV_per_atom": 0.43, "unenhanced_sommerfeld_coefficient_mJ_per_K2_per_mol_of_atoms": 1.01, "density_g_per_cm3": 7.12, "volume_Å3_per_atom": 14.06, "magnetic_order": "ferrimagnetic", "kind_of_order_is_decided_in_this_method": true, "net_moment_μB_per_formula_unit": 0.22, "dimensions_of_bonding": 3, "is_polar": true, "nearest_neighbours_Å": {"Mn–As": 2.37, "V–As": 2.55}, "neighbours": {"V1": "5 As (1 at 2.59 and 4 at 2.62 Å), 6 Mn (4 at 2.83 and 2 at 2.84 Å) and 2 V at 3.28 Å", "V2": "5 As (2 at 2.55, 1 at 2.69 and 2 at 2.70 Å), 6 Mn (2 at 2.74, 2 at 2.84 and 2 at 3.01 Å) and 5 V (1 at 3.28, 2 at 3.35 and 2 at 3.44 Å)", "Mn1": "4 As (2 at 2.37 and 2 at 2.38 Å), 6 V (2 at 2.84 and 4 at 3.01 Å) and 2 Mn at 2.93 Å [MnAs₄ tetrahedron, angles 93 to 116°]", "Mn2": "4 As (2 at 2.44, 1 at 2.48 and 1 at 2.49 Å), 6 V (2 at 2.74, 2 at 2.83 and 2 at 2.84 Å) and 2 Mn at 2.93 and 2.96 Å [MnAs₄ tetrahedron, angles 90 to 117°]", "As1": "6 Mn (2 at 2.38 and 4 at 2.44 Å) and 3 V (1 at 2.59 and 2 at 2.69 Å) [AsMn₆V₃ tricapped trigonal prism]", "As2": "3 Mn (1 at 2.37, 1 at 2.48 and 1 at 2.49 Å) and 6 V (2 at 2.55, 2 at 2.62 and 2 at 2.70 Å)"}, "lowest_mixture_of_other_formulas": [{"formula": "Mn3As2", "space_group": "Ibam", "share_of_atoms": 0.556, "formation_energy_eV_per_atom": -0.43, "structure_is_from": "our own calculations"}, {"formula": "V3As", "space_group": "Pm-3n", "share_of_atoms": 0.444, "formation_energy_eV_per_atom": -0.527, "structure_is_from": "the Materials Project"}], "energy_above_that_mixture_meV_per_atom": 79}, "measured": ["Measured on MnVAs (P4/nmm): volume 14.97 Å³/atom (diffraction)."], "notes_on_the_results": {"notes": ["The crystal's relaxation began in space group P-62m with 9 atoms in the primitive cell, and didn't keep that symmetry.", "Through its 5 As, each V shares edges with 6 V and 6 Mn, and corners with 10 V (V–As–V 115 to 142°) and 6 Mn. Through its 4 As, each Mn shares edges with 6 V and 2 Mn, and corners with 6 V and 10 Mn (Mn–As–Mn 90 to 140°).", "The crystal lies 101 meV per atom above another structure of this formula, a measured one (COD 1008988) in space group P4/nmm. That structure has a formation energy of −0.496 eV per atom and 14.9 Å³ per atom, and is listed with 6 atoms in its primitive cell. On its own mesh of k-points, that structure's gap is zero in r²SCAN (a full calculation may find another magnetic order, and a gap that differs by about 1 eV).", "A non-collinear magnetic order, of which none was calculated, is likely to be lower."]}, "run_times": {"relaxation_and_ground_state": ["The learned potential PET-OMat, first guess at the structure, which DFT may not use (9 atoms): 8 s on 4 vCPUs (Intel Xeon).", "r²SCAN single point (9 atoms, 112 k-points, spin-polarised): 4.0 min on 4 vCPUs (Intel Xeon).", "r²SCAN relaxation, 10 runs (spin-polarised): from 12 s (9 atoms, 360 k-points, 2 steps) to 5.5 min (9 atoms, 360 k-points, 14 steps) on 16 vCPUs, summing to 16 min.", "r²SCAN single point, 16 runs (9 atoms, spin-polarised): from 32 s (432 k-points, light settings) to 1.8 min (396 k-points, light settings) on 4 vCPUs (Intel Xeon), summing to 14 min.", "r²SCAN single point, 17 runs (spin-polarised): from 14 s (9 atoms, 396 k-points, light settings) to 2.0 min (18 atoms, 6×6×6 k-mesh, light settings) on 16 vCPUs, summing to 11 min.", "r²SCAN single point with band energies (9 atoms, 720 k-points, bands at 289 k-points, spin-polarised): 55 s on 16 vCPUs (Intel Xeon).", "Together these used 8.6 vCPU-hours."]}}